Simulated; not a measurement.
{"formula": "SrCaMgSbAs", "space_group": "Cmc2_1", "property": "Mössbauer parameters", "of": {"nucleus": "121Sb"}, "method": {"name": "r²SCAN+rVV10", "program": "dft", "known_error": "In our tests its isomer shifts missed 16 measured ones by 0.5 mm/s on average, and its quadrupole couplings missed 83 measured ones of various elements, three of them Sb's, by 10% in the median."}, "notes": ["The parameters are for atoms at rest. Velocities are for the γ ray of 37.13 keV. The coupling is eQVzz, for the ground level's tabulated quadrupole moment Q of −543 mb (Stone, IAEA, INDC(NDS)-0833, 2021).", "The isomer shift is against InSb, from the density at the nucleus by a straight line that is fitted to the measured shifts of 16 sites. In our tests that line put InSb itself at +0.47 mm/s, and not at zero. How well it ranks similar crystals hasn't been tested.", "Spin–orbit coupling is left out, which can move the gradients at and beside Sb. In our tests it moved some heavy elements' by next to nothing, and Bi's in Bi₂Se₃ by over half.", "Where the asymmetry is near 1, the signs and Vzz's axis say little.", "The remaining notes are on the crystal's structure and ground state.", "The gap in r²SCAN+rVV10 is typically 20 to 30% too narrow, by our tests.", "With spin–orbit coupling a gap in r²SCAN+rVV10 is usually too narrow, so it needn't be nearer the real one than the gap without."], "structure": {"cell": {"a": 4.494, "b": 17.094, "c": 7.605}, "sites": [["Sr", "4a", 0, 0.2106, 0], ["Ca", "4a", 0, 0.0344, 0.3557], ["Mg", "4a", 0, 0.4036, 0.1879], ["Sb", "4a", 0, 0.4348, 0.5639], ["As", "4a", 0, 0.1676, 0.5975]], "relaxed_in": "r²SCAN+rVV10", "starting_structure": "a calculated one from the Open Quantum Materials Database"}, "values": {"sites": {"Sb": {"isomer_shift_mm_per_s": 1.58, "quadrupole_coupling_mm_per_s": 3.58, "Vzz_1e21_V_per_m2": -8.17, "asymmetry": 0.83, "Vzz_axis": "along a"}}}, "ground_state": {"method": "r²SCAN+rVV10", "program": "dft", "energy_above_hull_meV_per_atom": 0, "magnetic_order": "none"}, "notes_on_the_results": {"notes": ["By Löwdin's projections, Sb's valence shell holds 1.58 s and 4.40 p electrons, of which the p orbital along the axis of Vzz holds 1.47 electrons, and the two across it 1.46 each on average. These counts move charge from anions to cations, so they compare only between sites with like neighbours, and to about 0.03 electron. In our tests an imbalance of under 0.2 electron followed the gradient poorly. In a few test crystals an s electron was worth about −19 mm/s of shift, and a p electron +1."]}, "run_times": {"this_property": ["r²SCAN+rVV10 single point with electric field gradients (10 atoms, 160 k-points): 25 s on 4 vCPUs (AMD EPYC).", "r²SCAN+rVV10 single point (10 atoms, 160 k-points): 36 s on 4 vCPUs (AMD EPYC).", "Together these used 4.1 vCPU-minutes."]}}